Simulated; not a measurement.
{"formula": "C20H26N4", "space_group": "P-1", "property": "orbital make-up of the electronic states", "method": {"name": "r²SCAN+rVV10, with Löwdin's projections of the states", "program": "our DFT code", "known_error": "In our tests on 61 crystals, our DFT code and VASP agreed within 0.05 eV on a centre and 1 point on a share nine times in ten, but another choice of orbitals often changes a share by 10 to 60% of itself, and typically moves a centre by 0.1 eV, or by 0.3 for an early metal's d and 0.7 for a metal's p."}, "notes": ["Our DFT code projects the states on free atoms' orbitals, made orthogonal by Löwdin's method, and our own script averages over energy, so counts and shares are approximate.", "A shell's centre is the mean energy of the middle 80% of its filled states, over all its element's atoms, and its marks are the means around their 10% and 90% points. Its count includes its share of the bonds, so a formally empty shell has one too.", "What a shell has below the lowest energy that is counted, as in the 2s bands of N, O and F, is left out, so its count can be short.", "Energies are from the valence-band top, and states are counted down to −12 eV. A shell may have gaps between its marks, so its centre is a mean and needn't be a level. Weight in a distant band can pull a mark far out, and the centre too.", "The shares of the highest filled and the lowest empty state are means over any states that are degenerate with them. Those within 0.3 eV can differ, since a flatter band nearby can outweigh that state.", "The rest of the states lies in shells that aren't named, such as most elements' outer s, or in no orbital, as between the atoms.", "The remaining notes are on the crystal's structure and ground state.", "In a crystal of molecules, the gap in r²SCAN+rVV10 was typically 35 to 45% narrower than by G₀W₀ in our tests."], "structure": {"cell": {"a": 6.785, "b": 7.72, "c": 9.708, "alpha": 67.97, "beta": 90.55, "gamma": 64.77}, "sites": [["C", "2i", 0.0136, 0.3966, 0.3772], ["C", "2i", 0.1092, 0.5123, 0.2821], ["C", "2i", 0.176, 0.0268, 0.1297], ["C", "2i", 0.2488, 0.3811, 0.2208], ["C", "2i", 0.3114, 0.4907, 0.9548], ["C", "2i", 0.3357, 0.0021, 0.2562], ["C", "2i", 0.3676, 0.8164, 0.4033], ["C", "2i", 0.3802, 0.4359, 0.1078], ["C", "2i", 0.4304, 0.5532, 0.8484], ["C", "2i", 0.4377, 0.0368, 0.7855], ["H", "2i", 0.0155, 0.0518, 0.1619], ["H", "2i", 0.0817, 0.67, 0.258], ["H", "2i", 0.1063, 0.5581, 0.5544], ["H", "2i", 0.163, 0.4859, 0.9182], ["H", "2i", 0.1484, 0.1606, 0.0239], ["H", "2i", 0.2104, 0.8392, 0.4395], ["H", "2i", 0.2459, 0.8845, 0.1091], ["H", "2i", 0.329, 0.0393, 0.7001], ["H", "2i", 0.3614, 0.1912, 0.7888], ["H", "2i", 0.3725, 0.5993, 0.7297], ["H", "2i", 0.439, 0.6734, 0.3838], ["H", "2i", 0.4493, 0.9207, 0.8963], ["H", "2i", 0.4828, 0.797, 0.4939], ["N", "2i", 0.0884, 0.2073, 0.3773], ["N", "2i", 0.2333, 0.1974, 0.2829]], "relaxed_in": "r²SCAN+rVV10", "starting_structure": "a measured one from the Crystallography Open Database"}, "values": {"filled_shells": {"C 2p": {"electrons_per_atom": 2.9, "centre_eV": -4.27, "lower_mark_eV": -8.6, "upper_mark_eV": -0.8}, "H 1s": {"electrons_per_atom": 0.7, "centre_eV": -4.81, "lower_mark_eV": -9.6, "upper_mark_eV": -2.7}, "N 2p": {"electrons_per_atom": 3.2, "centre_eV": -3.96, "lower_mark_eV": -9.6, "upper_mark_eV": -0.3}}, "shares_within_0.3_eV_of_the_valence_band_top_percent": {"C 2p": 70, "N 2p": 27, "H 1s": 1, "the rest": 2}, "shares_within_0.3_eV_of_the_conduction_band_bottom_percent": {"C 2p": 83, "N 2p": 8, "H 1s": 2, "the rest": 7}, "shares_of_the_highest_filled_state_percent": {"C 2p": 73, "N 2p": 24, "H 1s": 1, "the rest": 1}, "shares_of_the_lowest_empty_state_percent": {"C 2p": 79, "N 2p": 10, "H 1s": 3, "the rest": 8}}, "ground_state": {"method": "r²SCAN+rVV10", "program": "our DFT code", "energy_above_hull_meV_per_atom": 154, "magnetic_order": "none"}, "notes_on_the_results": {"notes": ["The remaining notes are on the crystal's structure and ground state.", "Its volume ends 8% smaller than in the measured structure from which it began. The calculation leaves out thermal and zero-point expansion."]}, "run_times": {"this_property": ["Our DFT code, r²SCAN+rVV10 single point with density of states (50 atoms, 48 k-points, 567-point k-mesh for the density of states): 98 s on 16 vCPUs (AMD EPYC)."]}}